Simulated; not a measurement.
{"formula": "LuBi(BO3)2", "space_group": "R-3", "property": "point defect", "of": {"defect": "Ni on Lu's site"}, "method": {"name": "r²SCAN supercell at one k-point, searched from several starting structures in PBEsol, relaxed in VASP, given its energies by single points in our DFT code, corrected for its size, and set against HSE06's band edges", "program": "VASP 6.6.1 for the supercells' structures, with our DFT code for their energies, our DFT code for the band edges and the permittivity, and pydefect 0.10.1 for the correction", "known_error": "Twenty-nine levels of Ti to Cu, nearly all in tetrahedral semiconductors, were 0.2 eV from measured ones on average, but both in gaps of over 3.5 eV were 0.8 too high; formation energies were 0.5 eV off for Schottky and Frenkel pairs, nearly all in halides, and a like calculation of neutral oxygen vacancies was 0.8 eV off. All those tests but the oxygen vacancies' had VASP's energies for the supercells, and not our DFT code's. The cells weren't relaxed again in our DFT code, which would usually change the energies only slightly. A capture's relaxation and emission peak are more sensitive to that."}, "notes": ["Charges from +1 to −3 were calculated, in a supercell of 60 atoms whose images lie 9.5 Å apart. There, at one mean-value k-point, away from Γ, VASP relaxed 26 defect structures with PBEsol, and then, with r²SCAN, the best at each charge that the defect held. A relaxation stops, often at its first step in the second functional, once it is predicted to gain under 4 meV more in the first or 8 meV in the second, and that gain is counted. One that runs out of steps may have up to 50 meV left. The size correction (after Kumagai and Oba) uses a static permittivity of 17.0 to 19.6 by axis.", "The remaining notes are on the crystal's structure and ground state.", "With spin–orbit coupling a gap in r²SCAN is usually too narrow, so it needn't be nearer the real one than the gap without."], "caution": "Some of these results are doubtful; see the notes after them.", "values": {"host_band_gap_eV": 5.25, "stable_charges": [1, 0, -1, -3], "transition_levels": [{"charges": "+1/0", "above_valence_band_eV": 0.85, "below_conduction_band_eV": 4.4}, {"charges": "0/-1", "above_valence_band_eV": 1.19, "below_conduction_band_eV": 4.06}, {"charges": "-1/-3", "above_valence_band_eV": 4.29, "below_conduction_band_eV": 0.96}], "formation_energy_with_fermi_level_at_valence_band_top_eV": {"+1": 0.53, "0": 1.38, "-1": 2.57, "-2": 7.17, "-3": 11.15}, "formation_energy_with_fermi_level_in_mid_gap_eV": -0.05, "growth_for_these_energies": {"favours_the_defect": "most", "chemical_potentials_from_elements_at_0_K_eV": {"Ni": -1.5, "Lu": -8.4}, "in_equilibrium_with": ["the phases into which the crystal would decompose, in its place", "O₂ gas at 1000 K and 1 bar", "solid Bi₄O₃(BO₃)₂ from the Materials Project", "solid Bi₃B₅O₁₂ from the Materials Project", "solid LuBO₃ (structure by analogy)", "solid Lu₂NiB₄O₁₀ (structure by analogy)"]}, "unpaired_electrons": {"+1": 0, "0": 1, "-1": 2, "-3": null}, "capture_of_a_carrier": {"charge_before": -3, "captures": "hole", "zero_phonon_line_eV": 3.98, "relaxation_energy_eV": 1.01, "mean_phonon_energy_meV": null, "huang_rhys_factor": null, "classical_barrier_to_nonradiative_capture_eV": null, "emission_peak_if_radiative_eV": 2.97, "emission_width_at_300_K_eV": 0.6}}, "structure": {"cell": {"a": 5.025, "c": 16.617}, "sites": [["Lu", "3a", 0, 0, 0], ["Bi", "3b", 0, 0, 0.5], ["B", "6c", 0, 0, 0.2528], ["O", "18f", 0.0215, 0.2844, 0.7473]], "relaxed_in": "r²SCAN", "starting_structure": "a calculated one, made by putting other elements into a structure from the Materials Project or the Crystallography Open Database and relaxing it with the learned potential PET-OMat"}, "ground_state": {"method": "r²SCAN", "program": "our DFT code", "energy_above_hull_meV_per_atom": 11, "magnetic_order": "none"}, "notes_on_the_results": {"notes": ["Aligned by the mean electrostatic potential, HSE06's valence-band top lies 0.61 eV below r²SCAN's, and its conduction-band bottom 0.27 eV above r²SCAN's, whose gap is 4.37 eV with the supercell's settings. These values leave out spin–orbit coupling, which narrows the ground state's gap by 0.92 eV. Unless it is said below, a deep level stays put while those edges move, so its depth changes by that edge's shift.", "The formation energies and levels are from single points in our DFT code with r²SCAN, at the same k-point, on the structures that VASP relaxed: the perfect cell's and the defect's at charges of +1, 0, −1, −2 and −3. The elements' energies are our DFT code's too, as the chemical potentials are. The structures, the spins, the orbitals that decide which states count and the relaxation that follows a capture are VASP's. So are r²SCAN's own gap and band edges above, and the energy by which the perfect crystal traps a carrier, which therefore compares only roughly with the energies here.", "The level (−1/−3) takes more than one electron at once (negative U), and there the charge −2 lies 0.31 eV higher.", "At a charge of −1, with two unpaired electrons and 87% of the atoms' spin on one Ni, it has 6 O at 2.11 to 2.14 Å, where Lu had 6 O at 2.22 Å. At a charge of 0, with one unpaired electron and 75% of the atoms' spin on one Ni, it has 6 O at 1.93 to 2.21 Å, where Lu had 6 O at 2.22 Å. At a charge of +1, it has 6 O at 1.91 to 1.96 Å, where Lu had 6 O at 2.22 Å. At a charge of −3, with two unpaired electrons and 86% of the atoms' spin on one Ni, it has 6 O at 2.04 to 2.16 Å, where Lu had 6 O at 2.22 Å, and one O atom has moved 1.6 Å off its site.", "These energies put the crystal 11 meV per atom above its competing phases of other formulas, which is within the functional's error, so it is taken as level with them, which narrows the chemical potentials' range or fixes them.", "At a charge of −3 the defect can capture a hole from the valence-band top, which frees 3.98 eV. The atoms then rearrange, by 12.9 amu^½ Å in mass-weighted distance, and give 1.01 eV to phonons, so the emission peaks at 2.97 eV. Of that relaxation, 0.30 eV is the correction for the cell's size, mostly for the ions' polarisation beyond it. The motion and its forces are only those within the cell. An atom moves by 1.5 Å or more, so that distance is too long if a like site lies nearer. By the forces that set off that motion, the phonons' mean energy is 47 meV, and so the Huang–Rhys factor is 22. That makes the band 0.51 eV wide at half its height in the cold, and 0.60 eV at 300 K. The two states' parabolas cross 2.2 eV up, which is the classical barrier to capture without light. Any error in HSE06's gap passes into these energies. This capture is at the level (−2/−3), 3.98 eV above the valence-band top and 1.27 eV below the conduction-band bottom. That isn't among the levels above, since the state at a charge of −2 misses being stable by 0.31 eV where it comes nearest. In that state, with three unpaired electrons and 62% of the atoms' spin on one Ni, it has 6 O at 2.03 to 2.20 Å, where Lu had 6 O at 2.22 Å. One pair of parabolas doesn't describe so long a move, so the phonons' energy, the Huang–Rhys factor and the barrier can't be trusted. This isn't the light of a transition within Ni's own d or f shells, which wasn't calculated. The hole is taken from its band's edge, though by this method it first traps itself in this crystal, by 0.60 eV, which would lower the zero-phonon line by as much. In our tests in GaN, this method's emission peaks were 0.15 to 0.9 eV too low.", "At a charge of −3 at least one starting structure didn't settle, or rearranged the whole cell, and is left out. Where Ni has a partly filled d or f shell, its levels are less sure, since r²SCAN misplaces such a shell. The spin isn't settled, since with no unpaired electrons the charge of −3 lies only about 0.15 eV higher than with two.", "O₂ is taken as no richer than at 1000 K and 1 bar, and all else is at 0 K. With the Fermi level less than 2.68 eV below the conduction-band bottom its energy is below zero, so it would form until it had pushed the Fermi level back.", "By this method, the last electron at a charge of −3 is bound hardly more deeply, if at all, than one that traps itself in the perfect crystal, which gains 1.15 eV with its self-interaction avoided. So it may belong or pass to the host, and that charge may not be stable. Only the nearest neighbours are listed, so longer bonds may be left out. In such a compound of Bi, HSE06's gap may be too wide as well as too narrow, and the levels' depths err with it. The edges' error also passes into the formation energies of charged states, and of those with a shallow or localised carrier.", "The remaining notes are on the crystal's structure and ground state.", "Without spin–orbit coupling, a wide gap in r²SCAN of an oxide of Bi is typically within about 10% of the measured edge of absorption."]}, "run_times": {"this_property": ["Our DFT code, r²SCAN single point (10 atoms, 81 k-points): 4 s on 4 vCPUs (Intel Xeon).", "Our DFT code, HSE06 single point with band energies (10 atoms, 50 k-points, bands at 2 k-points): 34 s on 16 vCPUs (Intel Xeon).", "Our DFT code, r²SCAN single point with band energies (10 atoms, 196 k-points, bands at 4 k-points): 22 s on 4 vCPUs (Intel Xeon).", "Our DFT code, r²SCAN DFPT Γ-point phonons, permittivity and Born charges with their ground state (10 atoms, 81 k-points, further k-points of its own for the field's response): 17 s on 16 vCPUs (Intel Xeon).", "pydefect, finite-size charge corrections, 31 runs: 2 to 3 s each on 4 vCPUs, summing to 69 s.", "Our DFT code, r²SCAN single point, 6 runs (60 atoms, 1 k-point): from 17 s to 43 s (spin-polarised) on 4 vCPUs (Intel Xeon), summing to 3.1 min.", "Its runs, timed or not, include those on the perfect crystal, and any on an element, but not those behind its hull of competing phases."]}}